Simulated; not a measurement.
{"formula": "Y2MgSe4", "space_group": "Fd-3m", "property": "point defect", "of": {"defect": "interstitial H"}, "method": {"name": "DD-RSH-CAM supercell at one k-point, with the atoms held where r²SCAN+rVV10 left them after a search in PBEsol, and corrected for its size", "program": "VASP 6.6.1, with our DFT code for the band gap and the permittivities, and pydefect 0.10.1 for the correction", "known_error": "Hydrogen's levels were 0.13 eV from measured ones on average in eight semiconductors."}, "notes": ["Charges from +1 to −1 were calculated, in a supercell of 56 atoms whose images lie 11.6 Å apart. There, at one mean-value k-point, away from Γ, VASP relaxed ten defect structures with PBEsol, and then, with r²SCAN+rVV10, the best at each charge that the defect held. A relaxation stops, often at its first step in the second functional, once it is predicted to gain under 4 meV more in the first or 8 meV in the second, and that gain is counted. One that runs out of steps may have up to 50 meV left. The size correction (after Kumagai and Oba) uses a static permittivity of 12.1.", "Only its likeliest places were calculated, so a lower one may have been missed. Only the nearest neighbours are listed, so longer bonds may be left out.", "The remaining notes are on the crystal's structure and ground state.", "The gap in r²SCAN+rVV10 is typically 20 to 30% too narrow, by our tests."], "structure": {"origin_choice": 2, "cell": {"a": 11.588}, "sites": [["Y", "16c", 0, 0, 0], ["Mg", "8b", 0.375, 0.375, 0.375], ["Se", "32e", 0.2459, 0.2459, 0.2459]], "relaxed_in": "r²SCAN+rVV10", "starting_structure": "a calculated one from the Materials Project"}, "values": {"host_band_gap_eV": 2.66, "stable_charges": [1, -1], "transition_levels": [{"charges": "+1/-1", "above_valence_band_eV": 1.86, "below_conduction_band_eV": 0.8}]}, "ground_state": {"method": "r²SCAN+rVV10", "program": "our DFT code", "energy_above_hull_meV_per_atom": 7, "magnetic_order": "none"}, "notes_on_the_results": {"notes": ["VASP then ran DD-RSH-CAM on two of the defect's structures and on the perfect cell, with the atoms held. Those are the states that were stable in r²SCAN or might become so, and the hybrid hasn't tested any other charge. The valence-band top is the perfect cell's highest level, moved by r²SCAN's step from its k-point to the true top, and the gap of 2.7 eV is DD-RSH-CAM's by our DFT code. DD-RSH-CAM's share of exact exchange falls from 100% at short range to 18% at long range, which is the inverse of the crystal's electronic permittivity, and is half way between at 0.4 Å.", "As the Fermi level rises through the gap, the defect's charge goes from +1 to −1. (+1/−1) lies 1.86 eV above the valence-band top and 0.80 eV below the conduction-band bottom. It takes more than one electron at once (negative U), and there the charge 0 lies 0.77 eV higher by a hydrogen-like estimate.", "Counting from the valence-band top, the study from r²SCAN+rVV10's energies, in HSE06's gap of 2.2 eV, has (+1/−1) at 1.39 eV. That puts (+1/−1) 0.78 eV below HSE06's conduction-band bottom.", "At a charge of +1, it has 1 Se at 1.53 Å. At a charge of −1, it has 4 Y at 2.31 Å and 4 Se at 2.63 Å."]}, "run_times": {"this_property": ["Our DFT code, r²SCAN DFPT permittivity and Born charges with their ground state (14 atoms, 4×4×4 k-mesh, further k-points of its own for the field's response): 11 s on 16 vCPUs (AMD EPYC).", "Our DFT code, RPA@r²SCAN dielectric matrix at one q-point with its ground state (14 atoms, 1 k-point, 1,623 empty bands, 150 eV screening cutoff): 32 s on 16 vCPUs (AMD EPYC).", "Our DFT code, DD-RSH-CAM single point (14 atoms, 3×3×3 k-mesh): 35 s on 16 vCPUs (AMD EPYC).", "Our DFT code, r²SCAN single point, 2 runs (14 atoms): 11 s (3×3×3 k-mesh) and 12 s (5×5×5 k-mesh) on 4 vCPUs (AMD EPYC).", "Our DFT code, r²SCAN single point with band energies, 3 runs (14 atoms): from 8 s (3×3×3 k-mesh, bands at 2 k-points) to 14 s (3×3×3 k-mesh, bands at 22 k-points) on 4 vCPUs (AMD EPYC), summing to 35 s.", "Our DFT code, HSE06 single point (14 atoms, 3×3×3 k-mesh): 29 s on 16 vCPUs (AMD EPYC).", "Our DFT code, r²SCAN DFPT Γ-point phonons, permittivity and Born charges with their ground state (14 atoms, 4×4×4 k-mesh, further k-points of its own for the field's response): 64 s on 16 vCPUs (AMD EPYC).", "pydefect, finite-size charge corrections, 12 runs: 2 s each on 4 vCPUs, summing to 24 s.", "Its runs, timed or not, include those on the perfect crystal, and the semilocal search for the defect's structures."]}}